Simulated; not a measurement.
{"series": "SH on the dangling bonds in a stack of Al₂O₃ on As-terminated In₀.₅Ga₀.₅As(001)", "what_changes": "the site", "about": "These values are gathered from the members' own records, and the series may have further members that aren't given here. A pair of members is compared in the methods that have both. The methods disagree on it if two put it in opposite orders, each by more than any stated margin, and it's otherwise too close to tell if one is within that margin. Signs are counted likewise. A percentage is null where the mean size is within the margin. Agreement between methods doesn't show that they're right.", "quantities": [{"quantity": "the binding energy against the free atoms or radicals, in eV, with the Fermi level at mid-gap in In₀.₅Ga₀.₅As", "methods_and_checks": ["Plane-wave PAW DFT, with waves that fade out about a cutoff of 510 eV and end at 561, the one k-point (¼, ¼, ¼) and 0.01 eV of Gaussian smearing. The meta-GGA r²SCAN and the screened hybrid HSE06 each relaxed all the atoms, at a fixed lattice. The learned potential PET-MAD proposed the forms. Each defect is in its lowest held charge, and a group such as OH is whole unless a note says otherwise. A layer's band edges are calculated apart, in the same functional on a k-mesh, and lined up by the potential at its inner atoms. They are the bulk material's, and lack a thin layer's confinement, though a monolayer's are those of the lone sheet. A crystal's have r²SCAN's shift from spin–orbit coupling, which nothing else has, and a glass's lie in the tails of its bands. Against 10 measured activation energies of H₂'s reaction with dangling bonds and of the H's loss, with zero-point terms, HSE06 was 0.35 eV off on average (16% of their size). That missed our marks, but beat predicting no change between like cases. The others' mean misses were: HISS 0.36 eV (17%), r²SCAN 0.39 eV (18%). At the Si and Ge of a channel, its barriers counted from H₂ in the gas were on average 0.33 eV too low (21%), and its energies to free an H atom 0.48 eV too high (18%). Some of the measured barriers count from H₂ dissolved in the oxide, which could move that first error by 0.1 eV (6%) either way. Those are all in Si, SiGe, SiC or SiO₂, and no other material's, passivant's or step's energy was checked. r²SCAN's anharmonic X–H stretches were on average 2.6% from 12 measured ones, some of them on free surfaces. That failed our check, as it did no better between like cases than predicting no change. Against 10 measured levels of dangling bonds at Si and SiC under SiO₂, HSE06 was 0.58 eV off on average (28% of the gap). That failed our check, as it did no better between like cases than predicting no change. On Si its +1/0 levels were on average 0.31 eV too low (28%), and its 0/−1 levels 0.13 eV too high (12%). On SiC those of a C adatom over a second-layer C, which may not be the measured centre, were 2.01 eV too high (62%). Against 46 measured levels of main-group defects in bulk crystals, placed in the middle of such stacks' channels, HSE06 gave a value for 43, and was 0.13 eV off on average (7% of the gap). That missed our marks, but beat predicting no change between like cases. Against 24 measured levels of transition metals placed likewise, HSE06 was 0.18 eV off on average (13% of the gap). That passed our check. Against 9 measured levels in insulators, which are less surely assigned, HSE06 gave a value for 7, and was 0.54 eV off on average (8% of the insulator's calculated gap), mostly too low. That missed our marks, but beat predicting no change between like cases. Against 36 measured valence offsets at insulators, HSE06 was 0.73 eV off on average (36% of their size), mostly too low. That missed our marks, but beat predicting no change between like cases. HSE06's isotropic hyperfine couplings were a median of 22% from 9 measured ones. That missed our marks, but beat predicting no change between like cases. For Al₂O₃ on As-terminated In₀.₅Ga₀.₅As(001), the HSE06 barrier for holes from In₀.₅Ga₀.₅As into amorphous Al₂O₃, as a mean over its interfaces, is 1.17 eV (44%) over one laboratory's measurement. For Al₂O₃ on As-terminated In₀.₅Ga₀.₅As(001), the HSE06 barrier for electrons from the valence edge of In₀.₅Ga₀.₅As into amorphous Al₂O₃, as a mean over its interfaces, is 1.76 eV (52%) under the median of 2 laboratories' measurements. On Al₂O₃ on As-terminated In₀.₅Ga₀.₅As(001): Its faces' As was allowed to bond to the film's metal but not to O, which sets a large dipole. Seven As atoms there are threefold. In HSE06 the film's bands, and probably its defects' levels with them, lie 1.7 eV lower against the channel than on a cation-terminated (001) face, and the barrier for electrons is 1.1 eV in place of 2.8. Measured barriers are nearer the latter."], "members": [{"member": "a dangling bond on As, backed by one Al, one Ga and one In, at H106, 1.1 Å into the In₀.₅Ga₀.₅As from interface 1, the upper As-terminated (001) face of In₀.₅Ga₀.₅As under Al₂O₃", "note": "At mid-gap HSE06 has the charge +1 when bare, and 0 with the passivant. The stack was built round an H atom at this site, so a larger passivant may have less room than one that was there as the insulator grew. In HSE06's charge 0 the passivant has left the defect's own atoms, and bonds to Al225. With the passivant: In HSE06's charge 0 every held start rebonded, so that the defect left the site at which it was made, or spread into the glass.", "HSE06": 2.0, "HISS": 2.08, "r²SCAN": 2.22}, {"member": "a dangling bond on As, backed by one Al, one Ga and one In, at H107, 0.8 Å into the In₀.₅Ga₀.₅As from interface 2, the lower As-terminated (001) face of In₀.₅Ga₀.₅As under Al₂O₃", "note": "At mid-gap HSE06 has the charge +1 when bare, and 0 with the passivant. The stack was built round an H atom at this site, so a larger passivant may have less room than one that was there as the insulator grew. In HSE06 the passivant isn't only a cap, as it also bonds to other atoms: in charge 0, Al188. Such a charge's energies aren't those of one bond. Bare: In HSE06's charge +1 every held start rebonded, so that the defect left the site at which it was made, or spread into the glass. A level to a charge that stayed includes that rearrangement, which needn't be undone when the carrier returns. With the passivant: In r²SCAN charge 0 lies 1.05 eV lower, by its relaxation alone, once the defect has moved to a site nearby, which isn't counted here.", "HSE06": 1.63, "HISS": 1.78, "r²SCAN": 1.96}, {"member": "a dangling bond on As, backed by one As, one Ga and one In, at H105, 0.9 Å into the In₀.₅Ga₀.₅As from interface 1, the upper As-terminated (001) face of In₀.₅Ga₀.₅As under Al₂O₃", "note": "At mid-gap HSE06 has the charge −1 when bare, and 0 with the passivant. The stack was built round an H atom at this site, so a larger passivant may have less room than one that was there as the insulator grew. In HSE06 the passivant isn't only a cap, as it also bonds to other atoms: in charge 0, Al200. Such a charge's energies aren't those of one bond. In HSE06's charge −1 the passivant has left the defect's own atoms, and bonds to Al135 and Al200. In HSE06's charge −2 the passivant has left the defect's own atoms, and bonds to Al135 and Al200. Bare: In r²SCAN the search found a lower electronic state for charge +1, whose energy is given without a relaxation of its own. With the passivant: In HSE06's charge −1 and −2 every held start rebonded, so that the defect left the site at which it was made, or spread into the glass. A level to a charge that stayed includes that rearrangement, which needn't be undone when the carrier returns.", "HSE06": 2.04, "HISS": 2.15, "r²SCAN": 2.08}, {"member": "a dangling bond on As, backed by one As, one Ga and one In, at H108, 1.3 Å into the In₀.₅Ga₀.₅As from interface 2, the lower As-terminated (001) face of In₀.₅Ga₀.₅As under Al₂O₃", "note": "At mid-gap HSE06 has the charge −1 when bare, and 0 with the passivant. The stack was built round an H atom at this site, so a larger passivant may have less room than one that was there as the insulator grew. In HSE06 the passivant isn't only a cap, as it also bonds to other atoms: in charge 0, Al182. Such a charge's energies aren't those of one bond. In HSE06's charge −1 the passivant has left the defect's own atoms, and bonds to Al147 and Al182. In HSE06's charge −2 the passivant has left the defect's own atoms, and bonds to Al147 and Al182. Bare: In HSE06's charge +1 every held start rebonded, so that the defect left the site at which it was made, or spread into the glass. A level to a charge that stayed includes that rearrangement, which needn't be undone when the carrier returns. With the passivant: In HSE06's charge −1 and −2 every held start rebonded, so that the defect left the site at which it was made, or spread into the glass. A level to a charge that stayed includes that rearrangement, which needn't be undone when the carrier returns. With the passivant: In r²SCAN charge 0 lies 0.73 eV lower, by its relaxation alone, once the defect has moved to a site nearby, which isn't counted here.", "HSE06": 1.65, "HISS": 1.61, "r²SCAN": 1.76}], "agreement": {"margin": 0.05, "all methods": {"on_each_member's_sign": {"agree": 4, "disagree": 0}, "on_each_pair's_order": {"agree": 4, "disagree": 1, "too_close_to_tell": 1}}, "HISS against HSE06": {"on_each_member's_sign": {"agree": 4, "disagree": 0}, "on_each_pair's_order": {"agree": 4, "disagree": 0, "too_close_to_tell": 2}, "mean_difference": 0.075, "mean_absolute_difference_as_percent_of_the_mean_size": 5.2, "mean_absolute_difference_in_changes_between_members_as_percent_of_their_mean_size": 38.0}, "r²SCAN against HSE06": {"on_each_member's_sign": {"agree": 4, "disagree": 0}, "on_each_pair's_order": {"agree": 4, "disagree": 0, "too_close_to_tell": 2}, "mean_difference": 0.175, "mean_absolute_difference_as_percent_of_the_mean_size": 9.6, "mean_absolute_difference_in_changes_between_members_as_percent_of_their_mean_size": 62.0}}}, {"quantity": "the energy that passivation takes up, in eV, with atoms exchanged with their elements and the Fermi level at mid-gap in In₀.₅Ga₀.₅As"}, {"quantity": "the level 0/−1 with the passivant, in eV over the valence edge of In₀.₅Ga₀.₅As", "methods_and_checks": ["Plane-wave PAW DFT, with waves that fade out about a cutoff of 510 eV and end at 561, the one k-point (¼, ¼, ¼) and 0.01 eV of Gaussian smearing. The meta-GGA r²SCAN and the screened hybrid HSE06 each relaxed all the atoms, at a fixed lattice. The learned potential PET-MAD proposed the forms. Each defect is in its lowest held charge, and a group such as OH is whole unless a note says otherwise. A layer's band edges are calculated apart, in the same functional on a k-mesh, and lined up by the potential at its inner atoms. They are the bulk material's, and lack a thin layer's confinement, though a monolayer's are those of the lone sheet. A crystal's have r²SCAN's shift from spin–orbit coupling, which nothing else has, and a glass's lie in the tails of its bands. Against 10 measured activation energies of H₂'s reaction with dangling bonds and of the H's loss, with zero-point terms, HSE06 was 0.35 eV off on average (16% of their size). That missed our marks, but beat predicting no change between like cases. The others' mean misses were: HISS 0.36 eV (17%), r²SCAN 0.39 eV (18%). At the Si and Ge of a channel, its barriers counted from H₂ in the gas were on average 0.33 eV too low (21%), and its energies to free an H atom 0.48 eV too high (18%). Some of the measured barriers count from H₂ dissolved in the oxide, which could move that first error by 0.1 eV (6%) either way. Those are all in Si, SiGe, SiC or SiO₂, and no other material's, passivant's or step's energy was checked. r²SCAN's anharmonic X–H stretches were on average 2.6% from 12 measured ones, some of them on free surfaces. That failed our check, as it did no better between like cases than predicting no change. Against 10 measured levels of dangling bonds at Si and SiC under SiO₂, HSE06 was 0.58 eV off on average (28% of the gap). That failed our check, as it did no better between like cases than predicting no change. On Si its +1/0 levels were on average 0.31 eV too low (28%), and its 0/−1 levels 0.13 eV too high (12%). On SiC those of a C adatom over a second-layer C, which may not be the measured centre, were 2.01 eV too high (62%). Against 46 measured levels of main-group defects in bulk crystals, placed in the middle of such stacks' channels, HSE06 gave a value for 43, and was 0.13 eV off on average (7% of the gap). That missed our marks, but beat predicting no change between like cases. Against 24 measured levels of transition metals placed likewise, HSE06 was 0.18 eV off on average (13% of the gap). That passed our check. Against 9 measured levels in insulators, which are less surely assigned, HSE06 gave a value for 7, and was 0.54 eV off on average (8% of the insulator's calculated gap), mostly too low. That missed our marks, but beat predicting no change between like cases. Against 36 measured valence offsets at insulators, HSE06 was 0.73 eV off on average (36% of their size), mostly too low. That missed our marks, but beat predicting no change between like cases. HSE06's isotropic hyperfine couplings were a median of 22% from 9 measured ones. That missed our marks, but beat predicting no change between like cases. For Al₂O₃ on As-terminated In₀.₅Ga₀.₅As(001), the HSE06 barrier for holes from In₀.₅Ga₀.₅As into amorphous Al₂O₃, as a mean over its interfaces, is 1.17 eV (44%) over one laboratory's measurement. For Al₂O₃ on As-terminated In₀.₅Ga₀.₅As(001), the HSE06 barrier for electrons from the valence edge of In₀.₅Ga₀.₅As into amorphous Al₂O₃, as a mean over its interfaces, is 1.76 eV (52%) under the median of 2 laboratories' measurements. On Al₂O₃ on As-terminated In₀.₅Ga₀.₅As(001): Its faces' As was allowed to bond to the film's metal but not to O, which sets a large dipole. Seven As atoms there are threefold. In HSE06 the film's bands, and probably its defects' levels with them, lie 1.7 eV lower against the channel than on a cation-terminated (001) face, and the barrier for electrons is 1.1 eV in place of 2.8. Measured barriers are nearer the latter."], "members": [{"member": "a dangling bond on As, backed by one As, one Ga and one In, at H105, 0.9 Å into the In₀.₅Ga₀.₅As from interface 1, the upper As-terminated (001) face of In₀.₅Ga₀.₅As under Al₂O₃", "note": "In HSE06 these two charges are never the lowest together. The stack was built round an H atom at this site, so a larger passivant may have less room than one that was there as the insulator grew. In HSE06 the passivant isn't only a cap, as it also bonds to other atoms: in charge 0, Al200. Such a charge's energies aren't those of one bond. In HSE06's charge −1 the passivant has left the defect's own atoms, and bonds to Al135 and Al200. In HSE06's charge −2 the passivant has left the defect's own atoms, and bonds to Al135 and Al200. Bare: In r²SCAN the search found a lower electronic state for charge +1, whose energy is given without a relaxation of its own. With the passivant: In HSE06's charge −1 and −2 every held start rebonded, so that the defect left the site at which it was made, or spread into the glass. A level to a charge that stayed includes that rearrangement, which needn't be undone when the carrier returns.", "HSE06": 0.8, "HISS": 1.0, "TASK": 0.62, "r²SCAN": 0.54}, {"member": "a dangling bond on As, backed by one As, one Ga and one In, at H108, 1.3 Å into the In₀.₅Ga₀.₅As from interface 2, the lower As-terminated (001) face of In₀.₅Ga₀.₅As under Al₂O₃", "note": "In HSE06 these two charges are never the lowest together. The stack was built round an H atom at this site, so a larger passivant may have less room than one that was there as the insulator grew. In HSE06 the passivant isn't only a cap, as it also bonds to other atoms: in charge 0, Al182. Such a charge's energies aren't those of one bond. In HSE06's charge −1 the passivant has left the defect's own atoms, and bonds to Al147 and Al182. In HSE06's charge −2 the passivant has left the defect's own atoms, and bonds to Al147 and Al182. Bare: In HSE06's charge +1 every held start rebonded, so that the defect left the site at which it was made, or spread into the glass. A level to a charge that stayed includes that rearrangement, which needn't be undone when the carrier returns. With the passivant: In HSE06's charge −1 and −2 every held start rebonded, so that the defect left the site at which it was made, or spread into the glass. A level to a charge that stayed includes that rearrangement, which needn't be undone when the carrier returns. With the passivant: In r²SCAN charge 0 lies 0.73 eV lower, by its relaxation alone, once the defect has moved to a site nearby, which isn't counted here.", "HSE06": 0.68, "HISS": 0.76, "TASK": 0.64, "r²SCAN": 0.46}], "agreement": {"margin": 0.05, "HISS against HSE06": {"on_each_member's_sign": {"agree": 2, "disagree": 0}, "on_each_pair's_order": {"agree": 1, "disagree": 0}, "mean_difference": 0.14, "mean_absolute_difference_as_percent_of_the_mean_size": 18.9, "mean_absolute_difference_in_changes_between_members_as_percent_of_their_mean_size": 100.0}, "TASK against HSE06": {"on_each_member's_sign": {"agree": 2, "disagree": 0}, "on_each_pair's_order": {"agree": 0, "disagree": 0, "too_close_to_tell": 1}, "mean_difference": -0.11, "mean_absolute_difference_as_percent_of_the_mean_size": 14.9, "mean_absolute_difference_in_changes_between_members_as_percent_of_their_mean_size": 116.7}, "r²SCAN against HSE06": {"on_each_member's_sign": {"agree": 2, "disagree": 0}, "on_each_pair's_order": {"agree": 1, "disagree": 0}, "mean_difference": -0.24, "mean_absolute_difference_as_percent_of_the_mean_size": 32.4, "mean_absolute_difference_in_changes_between_members_as_percent_of_their_mean_size": 33.3}}}, {"quantity": "the level 0/−2 with the passivant, in eV over the valence edge of In₀.₅Ga₀.₅As", "methods_and_checks": ["Plane-wave PAW DFT, with waves that fade out about a cutoff of 510 eV and end at 561, the one k-point (¼, ¼, ¼) and 0.01 eV of Gaussian smearing. The meta-GGA r²SCAN and the screened hybrid HSE06 each relaxed all the atoms, at a fixed lattice. The learned potential PET-MAD proposed the forms. Each defect is in its lowest held charge, and a group such as OH is whole unless a note says otherwise. A layer's band edges are calculated apart, in the same functional on a k-mesh, and lined up by the potential at its inner atoms. They are the bulk material's, and lack a thin layer's confinement, though a monolayer's are those of the lone sheet. A crystal's have r²SCAN's shift from spin–orbit coupling, which nothing else has, and a glass's lie in the tails of its bands. Against 10 measured activation energies of H₂'s reaction with dangling bonds and of the H's loss, with zero-point terms, HSE06 was 0.35 eV off on average (16% of their size). That missed our marks, but beat predicting no change between like cases. The others' mean misses were: HISS 0.36 eV (17%), r²SCAN 0.39 eV (18%). At the Si and Ge of a channel, its barriers counted from H₂ in the gas were on average 0.33 eV too low (21%), and its energies to free an H atom 0.48 eV too high (18%). Some of the measured barriers count from H₂ dissolved in the oxide, which could move that first error by 0.1 eV (6%) either way. Those are all in Si, SiGe, SiC or SiO₂, and no other material's, passivant's or step's energy was checked. r²SCAN's anharmonic X–H stretches were on average 2.6% from 12 measured ones, some of them on free surfaces. That failed our check, as it did no better between like cases than predicting no change. Against 10 measured levels of dangling bonds at Si and SiC under SiO₂, HSE06 was 0.58 eV off on average (28% of the gap). That failed our check, as it did no better between like cases than predicting no change. On Si its +1/0 levels were on average 0.31 eV too low (28%), and its 0/−1 levels 0.13 eV too high (12%). On SiC those of a C adatom over a second-layer C, which may not be the measured centre, were 2.01 eV too high (62%). Against 46 measured levels of main-group defects in bulk crystals, placed in the middle of such stacks' channels, HSE06 gave a value for 43, and was 0.13 eV off on average (7% of the gap). That missed our marks, but beat predicting no change between like cases. Against 24 measured levels of transition metals placed likewise, HSE06 was 0.18 eV off on average (13% of the gap). That passed our check. Against 9 measured levels in insulators, which are less surely assigned, HSE06 gave a value for 7, and was 0.54 eV off on average (8% of the insulator's calculated gap), mostly too low. That missed our marks, but beat predicting no change between like cases. Against 36 measured valence offsets at insulators, HSE06 was 0.73 eV off on average (36% of their size), mostly too low. That missed our marks, but beat predicting no change between like cases. HSE06's isotropic hyperfine couplings were a median of 22% from 9 measured ones. That missed our marks, but beat predicting no change between like cases. For Al₂O₃ on As-terminated In₀.₅Ga₀.₅As(001), the HSE06 barrier for holes from In₀.₅Ga₀.₅As into amorphous Al₂O₃, as a mean over its interfaces, is 1.17 eV (44%) over one laboratory's measurement. For Al₂O₃ on As-terminated In₀.₅Ga₀.₅As(001), the HSE06 barrier for electrons from the valence edge of In₀.₅Ga₀.₅As into amorphous Al₂O₃, as a mean over its interfaces, is 1.76 eV (52%) under the median of 2 laboratories' measurements. On Al₂O₃ on As-terminated In₀.₅Ga₀.₅As(001): Its faces' As was allowed to bond to the film's metal but not to O, which sets a large dipole. Seven As atoms there are threefold. In HSE06 the film's bands, and probably its defects' levels with them, lie 1.7 eV lower against the channel than on a cation-terminated (001) face, and the barrier for electrons is 1.1 eV in place of 2.8. Measured barriers are nearer the latter."], "members": [{"member": "a dangling bond on As, backed by one As, one Ga and one In, at H105, 0.9 Å into the In₀.₅Ga₀.₅As from interface 1, the upper As-terminated (001) face of In₀.₅Ga₀.₅As under Al₂O₃", "note": "The stack was built round an H atom at this site, so a larger passivant may have less room than one that was there as the insulator grew. In HSE06 the passivant isn't only a cap, as it also bonds to other atoms: in charge 0, Al200. Such a charge's energies aren't those of one bond. In HSE06's charge −1 the passivant has left the defect's own atoms, and bonds to Al135 and Al200. In HSE06's charge −2 the passivant has left the defect's own atoms, and bonds to Al135 and Al200. Bare: In r²SCAN the search found a lower electronic state for charge +1, whose energy is given without a relaxation of its own. With the passivant: In HSE06's charge −1 and −2 every held start rebonded, so that the defect left the site at which it was made, or spread into the glass. A level to a charge that stayed includes that rearrangement, which needn't be undone when the carrier returns.", "HSE06": 0.68, "HISS": 0.87, "TASK": 0.57, "r²SCAN": 0.44}, {"member": "a dangling bond on As, backed by one As, one Ga and one In, at H108, 1.3 Å into the In₀.₅Ga₀.₅As from interface 2, the lower As-terminated (001) face of In₀.₅Ga₀.₅As under Al₂O₃", "note": "The stack was built round an H atom at this site, so a larger passivant may have less room than one that was there as the insulator grew. In HSE06 the passivant isn't only a cap, as it also bonds to other atoms: in charge 0, Al182. Such a charge's energies aren't those of one bond. In HSE06's charge −1 the passivant has left the defect's own atoms, and bonds to Al147 and Al182. In HSE06's charge −2 the passivant has left the defect's own atoms, and bonds to Al147 and Al182. Bare: In HSE06's charge +1 every held start rebonded, so that the defect left the site at which it was made, or spread into the glass. A level to a charge that stayed includes that rearrangement, which needn't be undone when the carrier returns. With the passivant: In HSE06's charge −1 and −2 every held start rebonded, so that the defect left the site at which it was made, or spread into the glass. A level to a charge that stayed includes that rearrangement, which needn't be undone when the carrier returns. With the passivant: In r²SCAN charge 0 lies 0.73 eV lower, by its relaxation alone, once the defect has moved to a site nearby, which isn't counted here.", "HSE06": 0.58, "HISS": 0.73, "TASK": 0.51, "r²SCAN": 0.38}], "agreement": {"margin": 0.05, "HISS against HSE06": {"on_each_member's_sign": {"agree": 2, "disagree": 0}, "on_each_pair's_order": {"agree": 1, "disagree": 0}, "mean_difference": 0.17, "mean_absolute_difference_as_percent_of_the_mean_size": 27.0, "mean_absolute_difference_in_changes_between_members_as_percent_of_their_mean_size": 40.0}, "TASK against HSE06": {"on_each_member's_sign": {"agree": 2, "disagree": 0}, "on_each_pair's_order": {"agree": 1, "disagree": 0}, "mean_difference": -0.09, "mean_absolute_difference_as_percent_of_the_mean_size": 14.3, "mean_absolute_difference_in_changes_between_members_as_percent_of_their_mean_size": 40.0}, "r²SCAN against HSE06": {"on_each_member's_sign": {"agree": 2, "disagree": 0}, "on_each_pair's_order": {"agree": 1, "disagree": 0}, "mean_difference": -0.22, "mean_absolute_difference_as_percent_of_the_mean_size": 34.9, "mean_absolute_difference_in_changes_between_members_as_percent_of_their_mean_size": 40.0}}}, {"quantity": "the level −1/−2 with the passivant, in eV over the valence edge of In₀.₅Ga₀.₅As", "methods_and_checks": ["Plane-wave PAW DFT, with waves that fade out about a cutoff of 510 eV and end at 561, the one k-point (¼, ¼, ¼) and 0.01 eV of Gaussian smearing. The meta-GGA r²SCAN and the screened hybrid HSE06 each relaxed all the atoms, at a fixed lattice. The learned potential PET-MAD proposed the forms. Each defect is in its lowest held charge, and a group such as OH is whole unless a note says otherwise. A layer's band edges are calculated apart, in the same functional on a k-mesh, and lined up by the potential at its inner atoms. They are the bulk material's, and lack a thin layer's confinement, though a monolayer's are those of the lone sheet. A crystal's have r²SCAN's shift from spin–orbit coupling, which nothing else has, and a glass's lie in the tails of its bands. Against 10 measured activation energies of H₂'s reaction with dangling bonds and of the H's loss, with zero-point terms, HSE06 was 0.35 eV off on average (16% of their size). That missed our marks, but beat predicting no change between like cases. The others' mean misses were: HISS 0.36 eV (17%), r²SCAN 0.39 eV (18%). At the Si and Ge of a channel, its barriers counted from H₂ in the gas were on average 0.33 eV too low (21%), and its energies to free an H atom 0.48 eV too high (18%). Some of the measured barriers count from H₂ dissolved in the oxide, which could move that first error by 0.1 eV (6%) either way. Those are all in Si, SiGe, SiC or SiO₂, and no other material's, passivant's or step's energy was checked. r²SCAN's anharmonic X–H stretches were on average 2.6% from 12 measured ones, some of them on free surfaces. That failed our check, as it did no better between like cases than predicting no change. Against 10 measured levels of dangling bonds at Si and SiC under SiO₂, HSE06 was 0.58 eV off on average (28% of the gap). That failed our check, as it did no better between like cases than predicting no change. On Si its +1/0 levels were on average 0.31 eV too low (28%), and its 0/−1 levels 0.13 eV too high (12%). On SiC those of a C adatom over a second-layer C, which may not be the measured centre, were 2.01 eV too high (62%). Against 46 measured levels of main-group defects in bulk crystals, placed in the middle of such stacks' channels, HSE06 gave a value for 43, and was 0.13 eV off on average (7% of the gap). That missed our marks, but beat predicting no change between like cases. Against 24 measured levels of transition metals placed likewise, HSE06 was 0.18 eV off on average (13% of the gap). That passed our check. Against 9 measured levels in insulators, which are less surely assigned, HSE06 gave a value for 7, and was 0.54 eV off on average (8% of the insulator's calculated gap), mostly too low. That missed our marks, but beat predicting no change between like cases. Against 36 measured valence offsets at insulators, HSE06 was 0.73 eV off on average (36% of their size), mostly too low. That missed our marks, but beat predicting no change between like cases. HSE06's isotropic hyperfine couplings were a median of 22% from 9 measured ones. That missed our marks, but beat predicting no change between like cases. For Al₂O₃ on As-terminated In₀.₅Ga₀.₅As(001), the HSE06 barrier for holes from In₀.₅Ga₀.₅As into amorphous Al₂O₃, as a mean over its interfaces, is 1.17 eV (44%) over one laboratory's measurement. For Al₂O₃ on As-terminated In₀.₅Ga₀.₅As(001), the HSE06 barrier for electrons from the valence edge of In₀.₅Ga₀.₅As into amorphous Al₂O₃, as a mean over its interfaces, is 1.76 eV (52%) under the median of 2 laboratories' measurements. On Al₂O₃ on As-terminated In₀.₅Ga₀.₅As(001): Its faces' As was allowed to bond to the film's metal but not to O, which sets a large dipole. Seven As atoms there are threefold. In HSE06 the film's bands, and probably its defects' levels with them, lie 1.7 eV lower against the channel than on a cation-terminated (001) face, and the barrier for electrons is 1.1 eV in place of 2.8. Measured barriers are nearer the latter."], "members": [{"member": "a dangling bond on As, backed by one As, one Ga and one In, at H105, 0.9 Å into the In₀.₅Ga₀.₅As from interface 1, the upper As-terminated (001) face of In₀.₅Ga₀.₅As under Al₂O₃", "note": "In HSE06 these two charges are never the lowest together. The stack was built round an H atom at this site, so a larger passivant may have less room than one that was there as the insulator grew. In HSE06 the passivant isn't only a cap, as it also bonds to other atoms: in charge 0, Al200. Such a charge's energies aren't those of one bond. In HSE06's charge −1 the passivant has left the defect's own atoms, and bonds to Al135 and Al200. In HSE06's charge −2 the passivant has left the defect's own atoms, and bonds to Al135 and Al200. Bare: In r²SCAN the search found a lower electronic state for charge +1, whose energy is given without a relaxation of its own. With the passivant: In HSE06's charge −1 and −2 every held start rebonded, so that the defect left the site at which it was made, or spread into the glass. A level to a charge that stayed includes that rearrangement, which needn't be undone when the carrier returns.", "HSE06": 0.55, "HISS": 0.74, "TASK": 0.52, "r²SCAN": 0.34}, {"member": "a dangling bond on As, backed by one As, one Ga and one In, at H108, 1.3 Å into the In₀.₅Ga₀.₅As from interface 2, the lower As-terminated (001) face of In₀.₅Ga₀.₅As under Al₂O₃", "note": "In HSE06 these two charges are never the lowest together. The stack was built round an H atom at this site, so a larger passivant may have less room than one that was there as the insulator grew. In HSE06 the passivant isn't only a cap, as it also bonds to other atoms: in charge 0, Al182. Such a charge's energies aren't those of one bond. In HSE06's charge −1 the passivant has left the defect's own atoms, and bonds to Al147 and Al182. In HSE06's charge −2 the passivant has left the defect's own atoms, and bonds to Al147 and Al182. Bare: In HSE06's charge +1 every held start rebonded, so that the defect left the site at which it was made, or spread into the glass. A level to a charge that stayed includes that rearrangement, which needn't be undone when the carrier returns. With the passivant: In HSE06's charge −1 and −2 every held start rebonded, so that the defect left the site at which it was made, or spread into the glass. A level to a charge that stayed includes that rearrangement, which needn't be undone when the carrier returns. With the passivant: In r²SCAN charge 0 lies 0.73 eV lower, by its relaxation alone, once the defect has moved to a site nearby, which isn't counted here.", "HSE06": 0.49, "HISS": 0.7, "TASK": 0.38, "r²SCAN": 0.29}], "agreement": {"margin": 0.05, "HISS against HSE06": {"on_each_member's_sign": {"agree": 2, "disagree": 0}, "on_each_pair's_order": {"agree": 0, "disagree": 0, "too_close_to_tell": 1}, "mean_difference": 0.2, "mean_absolute_difference_as_percent_of_the_mean_size": 38.5, "mean_absolute_difference_in_changes_between_members_as_percent_of_their_mean_size": 33.3}, "TASK against HSE06": {"on_each_member's_sign": {"agree": 2, "disagree": 0}, "on_each_pair's_order": {"agree": 1, "disagree": 0}, "mean_difference": -0.07, "mean_absolute_difference_as_percent_of_the_mean_size": 13.5, "mean_absolute_difference_in_changes_between_members_as_percent_of_their_mean_size": 133.3}, "r²SCAN against HSE06": {"on_each_member's_sign": {"agree": 2, "disagree": 0}, "on_each_pair's_order": {"agree": 0, "disagree": 0, "too_close_to_tell": 1}, "mean_difference": -0.205, "mean_absolute_difference_as_percent_of_the_mean_size": 39.4, "mean_absolute_difference_in_changes_between_members_as_percent_of_their_mean_size": 16.7}}}]}